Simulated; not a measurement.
{"formula": "MoZn", "space_group": "I4/mmm", "property": "Bader charges", "method": {"name": "r²SCAN, with Bader's analysis of the density", "program": "our DFT code", "known_error": "In our tests on over 100 crystals, our DFT code's and VASP's mean charges of an element differed by 0.01 e in the median, and by about 0.3 e at most, in perchlorates, where our DFT code's match a calculation with all the electrons."}, "notes": ["Sites are numbered by element in the order of the structure's list, and are given only where an element's atoms differ by 0.05 e or more.", "A Bader charge is not an oxidation state: in a salt it's usually smaller, and in an alloy it also counts how the atoms share the space.", "Our own script averages the atoms' charges, and gives any maximum of the density on a bond between two like atoms of a non-metal or metalloid to those atoms.", "Electrons between the atoms, as in an electride, count as an atom's unless the density has a maximum there."], "structure": {"cell": {"a": 4.468, "c": 11.894}, "sites": [["Mo", "4d", 0, 0.5, 0.25], ["Mo", "4e", 0, 0, 0.1305], ["Zn", "4c", 0, 0.5, 0], ["Zn", "4e", 0, 0, 0.3793]], "relaxed_in": "r²SCAN", "starting_structure": "a calculated one from the Open Quantum Materials Database"}, "values": {"mean_charges_e": {"Mo": 0.06, "Zn": -0.06}, "charges_of_unlike_sites_e": {"Mo1": 0.15, "Mo2": -0.03, "Zn1": -0.13, "Zn2": 0.02}, "mean_basin_volumes_Å3": {"Mo": 16.2, "Zn": 13.4}}, "ground_state": {"method": "r²SCAN", "program": "our DFT code", "energy_above_hull_meV_per_atom": 96, "magnetic_order": "none"}, "run_times": {"this_property": ["Our DFT code, r²SCAN single point with Bader charges (8 atoms, 864 k-points): 35 s on 4 vCPUs (AMD EPYC)."]}}